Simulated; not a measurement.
{"formula": "Pb2B2O5", "space_group": "P1", "property": "point defect", "of": {"defect": "Ni on Pb's site", "site": ["Pb", "1a", 0.7514, 0.4872, 0.1711]}, "method": {"name": "r²SCAN supercell at one k-point, searched from several starting structures in PBEsol, relaxed in VASP, given its energies by single points in our DFT code, corrected for its size, and set against HSE06's band edges", "program": "VASP 6.6.1 for the supercells' structures, with our DFT code for their energies, our DFT code for the band edges and the permittivity, and pydefect 0.10.1 for the correction", "known_error": "Twenty-nine levels of Ti to Cu, nearly all in tetrahedral semiconductors, were 0.2 eV from measured ones on average, but both in gaps of over 3.5 eV were 0.8 too high; formation energies were 0.5 eV off for Schottky and Frenkel pairs, nearly all in halides, and a like calculation of neutral oxygen vacancies was 0.8 eV off. All those tests but the oxygen vacancies' had VASP's energies for the supercells, and not our DFT code's. The cells weren't relaxed again in our DFT code, which would usually change the energies only slightly. A capture's relaxation and emission peak are more sensitive to that."}, "notes": ["O₂ is taken as no richer than at 1000 K and 1 bar, and all else is at 0 K.", "The remaining notes are on the crystal's structure and ground state.", "The gap in r²SCAN is typically 20 to 30% too narrow, by our tests.", "With spin–orbit coupling a gap in r²SCAN is usually too narrow, so it needn't be nearer the real one than the gap without."], "caution": "Some of these results are doubtful; see the notes after them.", "values": {"host_band_gap_eV": 3.76, "stable_charges": [1, 0, -1], "further_charges_may_be_stable": true, "transition_levels": [{"charges": "+1/0", "above_valence_band_eV": 0.65, "below_conduction_band_eV": 3.11}, {"charges": "0/-1", "above_valence_band_eV": 3.04, "below_conduction_band_eV": 0.73}], "formation_energy_with_fermi_level_at_valence_band_top_eV": {"+1": 0.36, "0": 1.02, "-1": 4.05, "-2": 8.1}, "formation_energy_with_fermi_level_in_mid_gap_eV": 1.02, "growth_for_these_energies": {"favours_the_defect": "most", "chemical_potentials_from_elements_at_0_K_eV": {"Ni": 0.0, "Pb": -0.31}, "in_equilibrium_with": ["solid NiO from the Materials Project", "solid PbB₄O₇ from the Materials Project"]}, "unpaired_electrons": {"+1": null, "0": 2, "-1": 1}, "capture_of_a_carrier": {"charge_before": -1, "captures": "hole", "zero_phonon_line_eV": 3.04, "relaxation_energy_eV": 1.25, "mean_phonon_energy_meV": 39, "huang_rhys_factor": null, "classical_barrier_to_nonradiative_capture_eV": null, "emission_peak_if_radiative_eV": 1.79, "emission_width_at_300_K_eV": 0.65}}, "structure": {"cell": {"a": 6.999, "b": 7.243, "c": 7.843, "alpha": 76.39, "beta": 76.63, "gamma": 73.66}, "sites": [["Pb", "1a", 0, 0, 0], ["Pb", "1a", 0.0168, 0.0841, 0.4871], ["Pb", "1a", 0.1926, 0.5564, 0.328], ["Pb", "1a", 0.566, 0.9541, 0.8559], ["Pb", "1a", 0.6642, 0.4707, 0.6621], ["Pb", "1a", 0.7514, 0.4872, 0.1711], ["B", "1a", 0.0431, 0.6396, 0.7983], ["B", "1a", 0.1895, 0.3099, 0.6991], ["B", "1a", 0.2023, 0.3453, 0.0069], ["B", "1a", 0.4906, 0.8596, 0.3942], ["B", "1a", 0.5234, 0.1634, 0.1583], ["B", "1a", 0.53, 0.1572, 0.4825], ["O", "1a", 0.0334, 0.2586, 0.0983], ["O", "1a", 0.0455, 0.1889, 0.7305], ["O", "1a", 0.0782, 0.5215, 0.6735], ["O", "1a", 0.117, 0.562, 0.9557], ["O", "1a", 0.305, 0.266, 0.8427], ["O", "1a", 0.3255, 0.2877, 0.5236], ["O", "1a", 0.3445, 0.3235, 0.1262], ["O", "1a", 0.4699, 0.9702, 0.2272], ["O", "1a", 0.4866, 0.6675, 0.4335], ["O", "1a", 0.5153, 0.9504, 0.5223], ["O", "1a", 0.614, 0.2102, 0.2933], ["O", "1a", 0.6627, 0.1712, 0.5965], ["O", "1a", 0.6709, 0.1463, 0.9938], ["O", "1a", 0.9023, 0.4318, 0.407], ["O", "1a", 0.9314, 0.8271, 0.7695]], "relaxed_in": "r²SCAN", "starting_structure": "a calculated one from the Materials Project"}, "ground_state": {"method": "r²SCAN", "program": "our DFT code", "energy_above_hull_meV_per_atom": 0, "magnetic_order": "none"}, "notes_on_the_results": {"notes": ["Charges from +4 to −2 were calculated, in a supercell of 108 atoms whose images lie 11.7 Å apart. There, at one mean-value k-point, away from Γ, VASP relaxed 39 defect structures with PBEsol, and then, with r²SCAN, the best at each charge that the defect held. A relaxation stops, often at its first step in the second functional, once it is predicted to gain under 4 meV more in the first or 8 meV in the second, and that gain is counted. One that runs out of steps may have up to 50 meV left. The size correction (after Kumagai and Oba) uses a static permittivity of 10.8 to 16.0 by axis. Of three sites it is on the one that is lowest at a charge of 0, by 0.33 and 0.36 eV in PBEsol. Its other charges were started only there, and on another site its levels may differ. Of the six sites that Pb has, only three were calculated.", "Aligned by the mean electrostatic potential, HSE06's valence-band top lies 0.48 eV below r²SCAN's, and its conduction-band bottom 0.19 eV above r²SCAN's, whose gap is 3.09 eV with the supercell's settings. These values leave out spin–orbit coupling, which narrows the ground state's gap by 0.14 eV. Unless it is said below, a deep level stays put while those edges move, so its depth changes by that edge's shift.", "The formation energies and levels are from single points in our DFT code with r²SCAN, at the same k-point, on the structures that VASP relaxed: the perfect cell's and the defect's at charges of +4, +3, +2, +1, 0, −1 and −2. The elements' energies are our DFT code's too, as the chemical potentials are. The structures, the spins, the orbitals that decide which states count and the relaxation that follows a capture are VASP's. So are r²SCAN's own gap and band edges above, and the energy by which the perfect crystal traps a carrier, which therefore compares only roughly with the energies here.", "It isn't clear whether one of its orbitals shifts with a band edge from r²SCAN to HSE06, which leaves its deepest level unsettled.", "At a charge of 0, with two unpaired electrons and 86% of the atoms' spin on one Ni, it has 4 O at 1.91 to 2.10 Å, where Pb had 3 O at 2.24 to 2.37 Å, and lies 0.6 Å off the site. At a charge of −1, with one unpaired electron and 87% of the atoms' spin on one Ni, it has 3 O at 1.90 to 2.01 Å, where Pb had 3 O at 2.24 to 2.37 Å (of which 1 O is now 2.72 Å away), and lies 0.6 Å off the site, and 3 O atoms have moved 0.6 to 0.8 Å off their sites. At a charge of +1, with three unpaired electrons and 65% of the atoms' spin on one Ni, it has 4 O at 1.83 to 2.01 Å, where Pb had 3 O at 2.24 to 2.37 Å, and lies 0.7 Å off the site. At a charge of +4, it has 4 O at 1.73 to 1.99 Å, where Pb had 3 O at 2.24 to 2.37 Å, and lies 0.7 Å off the site.", "At a charge of −2 it or the atoms near it can rearrange, but the best such structure that was found misses being stable by 0.28 eV where it comes nearest: it has 3 O at 1.83 to 2.07 Å, where Pb had 3 O at 2.24 to 2.37 Å, and lies 1.2 Å off the site, and one O atom has moved 1.0 Å off its site.", "At a charge of −1 the defect can capture a hole from the valence-band top, which frees 3.04 eV. The atoms then move, by 7.6 amu^½ Å in mass-weighted distance, and give 1.25 eV to phonons, so the emission peaks at 1.79 eV. Of that relaxation, 0.28 eV is the correction for the cell's size, mostly for the ions' polarisation beyond it. The motion and its forces are only those within the cell. By the forces that set off that motion, the phonons' mean energy is 39 meV. That makes the band 0.52 eV wide at half its height in the cold, and 0.65 eV at 300 K. The classical barrier to capture and the Huang–Rhys factor are too sensitive to the small forces that were left on the initial structure to be given. Any error in HSE06's gap passes into these energies. Stiff modes rule the phonons' mean energy, so a Huang–Rhys factor made from it would be a lower bound. This isn't the light of a transition within Ni's own d or f shells, which wasn't calculated. The hole is taken from its band's edge, though by this method it first traps itself in this crystal, by 0.64 eV, which would lower the zero-phonon line by as much. In our tests in GaN, this method's emission peaks were 0.15 to 0.9 eV too low.", "At a charge of +4 at least one starting structure didn't settle, or rearranged the whole cell, and is left out. Where Ni has a partly filled d or f shell, its levels are less sure, since r²SCAN misplaces such a shell. The spin isn't settled, since with one unpaired electron the charge of +1 lies only about 0.08 eV higher than with three.", "The charge +3 misses being stable by 0.45 eV. But its hole is taken to move with the valence-band top from r²SCAN to HSE06, which adds 0.96 eV, while those at +4 aren't, in much the same structure. So it may be stable, and its energy and levels aren't settled. Whether a charge more positive than +1 is stable isn't known, since that turns on an energy that this method can't give.", "These numbers aren't settled, and are only for information. With the Fermi level at the valence-band top, the formation energy came out at 0.32 eV at a charge of +4, 0.78 eV at +3 and 0.54 eV at +2. Counted from the valence-band top, the runs put the level (+4/+1) at 0.02 eV.", "By this method, the last hole at a charge of +1 is bound hardly more deeply, if at all, than one that traps itself in the perfect crystal, which gains 0.64 eV with its self-interaction avoided. So it may belong or pass to the host, and that charge may not be stable. An electron that might trap itself beside it wasn't sought. Only the nearest neighbours are listed, so longer bonds may be left out. In such a compound of Pb, HSE06's gap may be too wide as well as too narrow, and the levels' depths err with it. The edges' error also passes into the formation energies of charged states, and of those with a shallow or localised carrier."]}, "run_times": {"this_property": ["Our DFT code, r²SCAN single point (27 atoms, 36 k-points): 12 s on 16 vCPUs (AMD EPYC).", "Our DFT code, HSE06 single point with band energies (27 atoms, 18 k-points, bands at 4 k-points): 3.3 min on 16 vCPUs (AMD EPYC).", "Our DFT code, r²SCAN single point with band energies (27 atoms, 60 k-points, bands at 4 k-points): 17 s on 16 vCPUs (AMD EPYC).", "Our DFT code, r²SCAN DFPT Γ-point phonons, permittivity and Born charges with their ground state (27 atoms, 36 k-points, further k-points of its own for the field's response): 1.8 min on 16 vCPUs (AMD EPYC).", "pydefect, finite-size charge corrections, 41 runs: 2 to 5 s each on 4 vCPUs (AMD EPYC), summing to 1.9 min.", "Our DFT code, r²SCAN single point, 8 runs (108 atoms, 1 k-point): from 50 s (charged cell) to 4.0 min (spin-polarised, charged cell) on 4 vCPUs (Intel Xeon), summing to 21 min.", "Its runs, timed or not, include those on the perfect crystal, and any on an element, but not those behind its hull of competing phases."]}}